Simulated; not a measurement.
{"formula": "Sr2AgIn2", "space_group": "Amm2", "property": "electric field gradients and quadrupole couplings", "method": {"name": "r²SCAN", "program": "dft", "known_error": "In our tests on 74 crystals, 83 quadrupole couplings of various elements lay typically 10% from the measured ones, and within 25% four times in five, though small ones can be far off."}, "notes": ["The gradients are for atoms at rest. Vzz is the tensor's principal value of largest size. A coupling is the size of eQVzz/h, for the isotope's tabulated quadrupole moment Q (Stone, IAEA, INDC(NDS)-0833, 2021). A site's number counts its element's sites in the structure's order.", "Spin–orbit coupling is left out, which can move the gradients at and beside In. In our tests it moved some heavy elements' by next to nothing, and Bi's in Bi₂Se₃ by over half."], "caution": "Some of these results are doubtful; see the notes after them.", "values": {"sites": {"Sr1": {"Vzz_1e21_V_per_m2": 1.96, "asymmetry": 0.86, "isotope": "87Sr", "quadrupole_coupling_size_MHz": 14.5, "highest_NQR_line_MHz": 2.26}, "Sr2": {"Vzz_1e21_V_per_m2": 2.92, "asymmetry": 0.02, "isotope": "87Sr", "quadrupole_coupling_size_MHz": 21.6, "highest_NQR_line_MHz": 3.59}, "Ag": {"Vzz_1e21_V_per_m2": 13.9, "asymmetry": 0.19}, "In1": {"Vzz_1e21_V_per_m2": 10.4, "asymmetry": 0.38, "Vzz_axis": "along a", "isotope": "115In", "quadrupole_coupling_size_MHz": 195, "highest_NQR_line_MHz": 32.0}, "In2": {"Vzz_1e21_V_per_m2": 11.4, "asymmetry": 0.59, "Vzz_axis": "along a", "isotope": "115In", "quadrupole_coupling_size_MHz": 214, "highest_NQR_line_MHz": 34.6}}}, "structure": {"cell": {"a": 4.073, "b": 4.87, "c": 15.233}, "sites": [["Sr", "2a", 0, 0, 0], ["Sr", "2a", 0, 0, 0.2432], ["Ag", "2b", 0.5, 0, 0.4224], ["In", "2b", 0.5, 0, 0.6186], ["In", "2b", 0.5, 0, 0.8218]], "relaxed_in": "r²SCAN", "starting_structure": "a calculated one from the Alexandria database"}, "ground_state": {"method": "r²SCAN", "program": "dft", "energy_above_hull_meV_per_atom": 49, "magnetic_order": "none"}, "notes_on_the_results": {"notes": ["By Löwdin's projections, In1's p orbital along the axis of Vzz holds 0.66 electrons, and the two across it 0.81 each on average; In2's p orbital along the axis of Vzz holds 0.69 electrons, and the two across it 0.83 each on average. These counts move charge from anions to cations, so they compare only between sites with like neighbours, and to about 0.03 electron. In our tests an imbalance of under 0.2 electron followed the gradient poorly.", "At Sr1, Sr2 and Ag, a coarser mesh of k-points may change the gradient by up to a quarter, or by 0.04 × 10²¹ V/m² where it is small.", "Where the asymmetry is near 1, Vzz's sign and axis say little.", "The remaining notes are on the crystal's structure and ground state.", "Another structure of this formula, one from Alexandria in space group C2/m, lies 13 meV per atom below the crystal."]}, "run_times": {"this_property": ["r²SCAN single point with electric field gradients (5 atoms, 2,688 k-points): 16 s on 16 vCPUs (AMD EPYC).", "r²SCAN single point with electric field gradients (5 atoms, 1,188 k-points): 37 s on 4 vCPUs (Intel Xeon).", "r²SCAN single point (5 atoms, 560 k-points): 52 s on 4 vCPUs (Intel Xeon).", "Together these used 10 vCPU-minutes."]}}